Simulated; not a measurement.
{"formula": "LaCu2GeN", "space_group": "Cmcm", "property": "optical response and colour of a metal", "method": {"name": "r²SCAN", "program": "dft", "known_error": "In our tests on 21 metals, its reflectance near 633 nm missed the measured one by 4 percentage points in the median, but by 19 to 28 in copper, TiN and AuAl₂, and in an earlier test by 38 in VN."}, "notes": ["The spectrum is that of independent particles, without local fields or spin–orbit coupling. The free electrons' damping isn't calculated, but taken as 0.1 eV. The transitions between bands are smeared by 0.1 eV, and their lifetimes, which would smooth peaks and dips, are left out.", "A reflectance is a flat surface's at normal incidence, and the colour is that of its mirror reflection in daylight. They and ε are means over polarisations. The film is free-standing and has that mean ε, and the sunlight is AM1.5G. The sphere is far smaller than the wavelength, and a value for a range is a mean over photon energy. The dip is the lowest clear local minimum from 390 to 750 nm, and its place is only rough.", "r²SCAN puts the filled d bands of Cu too high, so any transitions from them begin too low, in a true metal by some tenths of an eV. r²SCAN misplaces the f levels of La, so the transitions from or to them are unreliable.", "The lowest plasmon is taken as the first energy at which ε₁ rises through zero with an ε₂ under 2, or under 5 if that zero is sharp. The strongest peak of energy loss can lie far higher. Over 8 eV ε₁ often grazes zero, so the plasmon can be many eV wide, and another zero could have counted. Its energy hasn't been tested against measurement."], "structure": {"cell": {"a": 3.731, "b": 11.819, "c": 7.045}, "sites": [["La", "4c", 0, 0.4608, 0.25], ["Cu", "8f", 0, 0.1651, 0.0571], ["Ge", "4c", 0, 0.7337, 0.25], ["N", "4a", 0, 0, 0]], "relaxed_in": "r²SCAN", "starting_structure": "a calculated one from the Alexandria database"}, "values": {"unscreened_plasma_energy_of_free_electrons_eV": 4.55, "least_unscreened_plasma_energy_over_polarisations_eV": 3.98, "polarisation_of_plasmon_and_onset": "along a", "lowest_plasmon_eV": 14.48, "interband_onset_eV": null, "reflectance_percent": {"450 nm": 37, "550 nm": 30, "633 nm": 44, "650 nm": 45}, "permittivity_at_633_nm": {"ε1": -1.5, "ε2": 8.8}, "dip_in_reflectance": {"wavelength_nm": 550, "reflectance_percent": 30}, "interband_ε2": {"0.5 eV": 41, "0.75 eV": 22, "1 eV": 18, "1.25 eV": 16, "1.5 eV": 13, "2 eV": 8.1, "3 eV": 9.8, "5 eV": 7.3}, "plasmonic_quality_−ε1/ε2_at_633_nm": 0.17, "colour_CIELAB": {"L*": 65, "a*": 10, "b*": -3, "C*": 11}, "sunlight_absorbed_by_an_opaque_piece_percent": 47, "daylight_through_a_10_nm_film_percent": 49, "width_of_hyperbolic_range_eV": 0.0, "absorption_of_a_small_sphere_in_water_um2_per_um3": {"400 to 700 nm": 21, "700 to 1350 nm": 9.5}, "mean_interband_ε2_from_800_to_2500_nm": 20}, "ground_state": {"method": "r²SCAN", "program": "dft", "energy_above_hull_meV_per_atom": 108, "magnetic_order": "none"}, "notes_on_the_results": {"notes": ["The free electrons' plasma energy is 4.55 eV (5.4 along a, 4.1 along b and 4.0 along c). The plasmon is given for light polarised along a, where the crystal conducts best. That polarisation's ε₁ first rises through zero at 2.10 eV, but with an ε₂ of 7.1 that is too damped to count as a plasmon. The lowest zero that is sharp, or has little loss, is the plasmon at 14.48 eV.", "Up to 8 eV, the mean ε₂ of the transitions between bands has a local peak of 11 at 3.2 eV. For light polarised along a, the ε₂ of the transitions between bands is already over 1 at 0.3 eV, the lowest energy that is looked at, so no onset is given. A clear window, in which it stays under 1 just above the plasmon, is looked for only where the plasmon lies under 5 eV.", "At 633 nm, by axis, ε is −0.91 + 7.8i along a, 0.18 + 8.8i along b and −3.7 + 9.7i along c. Depending on the polarisation, it reflects 41% along a, 40% along b and 51% along c, a contrast of 12 points by the unrounded values.", "Between 0.5 and 5 eV, a small sphere of it in water absorbs with its most prominent peak at 2.12 eV, where its cross-section for each volume is 26 μm² per μm³ and ε is −1.8 + 7.4i for the polarisation that absorbs most. By 5 eV that cross-section has risen further, to 55. The sphere's plasmon needs ε₁ near −3.5 and a small ε₂.", "From 5.63 eV to 6.47 eV, ε₁ is negative for one polarisation and positive for another, and that is the widest of several such stretches. But to count as hyperbolic it has to be larger in size than ε₂ in both, and no such range is 0.05 eV wide. Within that stretch it comes nearest at 6.23 eV, where ε is 0.30 + 6.1i along a, −0.99 + 4.9i along b and 1.1 + 5.1i along c."]}, "run_times": {"this_property": ["r²SCAN single point with independent-particle optics (10 atoms, 400 k-points, 142 bands, k·p interpolation between the k-points): 4.1 min on 4 vCPUs (Intel Xeon)."]}}